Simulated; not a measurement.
{"formula": "Sc2PdGa9", "space_group": "P4/mmm", "property": "orbital make-up of the electronic states", "method": {"name": "r²SCAN, with Löwdin's projections of the states", "program": "our DFT code", "known_error": "In our tests on 61 crystals, our DFT code and VASP agreed within 0.05 eV on a centre and 1 point on a share nine times in ten, but another choice of orbitals often changes a share by 10 to 60% of itself, and typically moves a centre by 0.1 eV, or by 0.3 for an early metal's d and 0.7 for a metal's p."}, "notes": ["Our DFT code projects the states on free atoms' orbitals, made orthogonal by Löwdin's method, and our own script averages over energy, so counts and shares are approximate.", "A shell's centre is the mean energy of the middle 80% of its filled states, over all its element's atoms, and its marks are the means around their 10% and 90% points. Its count includes its share of the bonds, so a formally empty shell has one too.", "Energies are from the Fermi level, and states are counted down to −12 eV, or −17 for Sc 3d, Ga 4s and Ga 4p. A shell may have gaps between its marks, so its centre is a mean and needn't be a level. Weight in a distant band can pull a mark far out, and the centre too.", "Densities of states are of both spins, and are converged to about 5%, except beside narrow peaks and in dips. Those at the Fermi level are averaged over about 0.1 eV, so beside a steep edge they take in its tail.", "The rest of the states lies in shells that aren't named, such as most elements' outer s, or in no orbital, as between the atoms. Most metals' empty p shells aren't projected on, so their neighbours' counts and shares take in part of that weight.", "The d shell of Sc is wide enough to take in part of the neighbours' states, so its weight in the filled states and at the Fermi level can be too high."], "values": {"filled_shells": {"Sc 3d": {"electrons_per_atom": 2.1, "centre_eV": -2.32, "lower_mark_eV": -6.3, "upper_mark_eV": -0.4}, "Pd 4d": {"electrons_per_atom": 9.3, "centre_eV": -3.71, "lower_mark_eV": -5.6, "upper_mark_eV": -1.8}, "Ga 4s": {"electrons_per_atom": 1.1, "centre_eV": -6.46, "lower_mark_eV": -10.4, "upper_mark_eV": -1.6}, "Ga 4p": {"electrons_per_atom": 2.0, "centre_eV": -4.19, "lower_mark_eV": -9.1, "upper_mark_eV": -0.9}}, "states_at_the_fermi_level_per_eV_per_atom": 0.29, "mean_states_per_eV_per_atom_in_ranges_from_the_fermi_level": {"−1.5 to 0 eV": 0.37, "−0.3 to 0 eV": 0.27, "0 to 0.3 eV": 0.29, "0 to 1.5 eV": 0.43}, "shares_at_the_fermi_level_percent": {"Ga 4p": 43, "Sc 3d": 26, "Ga 4s": 22, "Pd 4d": 5, "the rest": 4}, "states_at_the_fermi_level_per_eV_per_atom_of_its_element": {"Sc 3d": 0.44, "Pd 4d": 0.17, "Ga 4s": 0.084, "Ga 4p": 0.17}}, "structure": {"cell": {"a": 4.045, "c": 12.138}, "sites": [["Sc", "2g", 0, 0, 0.3295], ["Pd", "1a", 0, 0, 0], ["Ga", "1c", 0.5, 0.5, 0], ["Ga", "2e", 0, 0.5, 0.5], ["Ga", "2h", 0.5, 0.5, 0.3365], ["Ga", "4i", 0, 0.5, 0.1545]], "relaxed_in": "r²SCAN", "starting_structure": "a calculated one from the Alexandria database"}, "ground_state": {"method": "r²SCAN", "program": "our DFT code", "energy_above_hull_meV_per_atom": 76, "magnetic_order": "none"}, "notes_on_the_results": {"notes": ["Within 1.5 eV of the Fermi level the density of states, per eV and atom and averaged over about 0.1 eV, is highest (0.60) at +1.15 eV. Within 1.5 eV of the Fermi level it is lowest (0.26) at −0.20 eV."]}, "run_times": {"this_property": ["Our DFT code, r²SCAN single point with density of states (12 atoms, 243 k-points, 1,536-point k-mesh for the density of states): 13 s on 16 vCPUs (AMD EPYC)."]}}